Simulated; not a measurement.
{"film": "amorphous SiOₓ with x = 1.75", "guest": "V", "charge": "0", "method": "Plane-wave PAW DFT in our DFT code, at Γ, in fixed periodic cells with one added atom of the guest. Many starts were proposed by a learned potential, and r²SCAN found every structure here, with a cutoff of 330 eV, coarse grids and a held total spin. Energies are single points at those structures, with a free spin and the program's search for lower electronic states, in r²SCAN, r²SCAN+rVV10 and PBEsol at 570 eV, and in HSE06 and DD-PBE0 at 510 eV. (The cutoffs are smooth, and the program's warnings quote their upper ends, 10% higher.) Another method may prefer another site, spin or path than r²SCAN's. DD-PBE0 is PBE0 with 1/ε∞ of exact exchange, here 0.43. A full shell with a wide gap was tested for a magnetic state only in r²SCAN. There is no spin–orbit coupling, and no thermal or zero-point term. A cell's highest filled and lowest empty Kohn–Sham levels are given where they lie at the guest, shifted for its images, which can put them outside the gap.", "cells": "The film is modelled by 5 periodic cells, with no surface, which were chosen from 12 for a low energy and a wide gap. Each was built from chosen groups, with no dangling bond, by Wooten, Winer and Weaire's bond switching on our own rough springs, at a chosen 2.2 g/cm³, so its chemistry is assumed, and a deposited film has more defects. The learned potential PET-MAD-S 1.6 then relaxed each, with or without a brief anneal, and kept whichever of 30 or more local disturbances lowered it, and r²SCAN+rVV10 relaxed it to zero stress. This record uses 2 of them.", "check_against_measurements": "This film and charge haven't been checked. In the method's main check, which it missed, singly charged ions' barriers in SiO₂ and As₂Se₃ were about a quarter too low. Six looser comparisons were from 56% too low to 31% too high, and four disputed or doubtful measurements were missed by factors of 2 to 9.", "known_errors": "Cells' barriers scatter by a median 21% of their mean. A missed chain leaves a barrier too high, and a missed site too low. Searched twice as hard from another seed, 11 barriers under 2.8 eV moved by a mean of 7% (37% at worst). Higher ones are usually too high: 11 moved by a mean of 12% (39% at worst), mostly downwards. The RPA, at r²SCAN's structures, differed from 113 full shells' barriers by a mean of 4%, and VASP's r²SCAN from 14 barriers by 1%. In cells four times as large, 9 barriers at charge +1 moved by a mean of 1.4%, and 3 other saddles weren't found again. Real films have rarer and deeper traps, and other defects, than a few small cells do.", "film_alone": {"atoms_in_a_cell": {"Si": 40, "O": 70}, "density_g_per_cm3": 2.28, "r²SCAN_permittivity_at_Γ_as_a_median_of_three_cells": {"static": 4.16, "optical": 2.35}, "gap_at_Γ_eV": {"r²SCAN": 4.88, "r²SCAN+rVV10": 4.83, "PBEsol": 4.38, "HSE06": 5.78, "DD-PBE0": 8.06}}, "definitions": "A cell's barrier is the highest top on the lowest chain of hops found that takes the guest from its lowest site to a site at least 10 Å away, and counts from the lowest site. The search, in r²SCAN, pulled the guest from the low sites in many directions, ran elastic bands between some of them, converged the saddles that mattered, and relaxed to both sides of each. The other methods were run only at the first site and r²SCAN's one or two highest tops, so they can miss their own highest. It's that atom's own barrier, with no field and no other defect. The charge is the whole cell's, and the barrier has no correction for its images. The film's strain energy is that of its atoms as they stand, with the guest taken away, over the untouched film. Its lasting change compares the last site with the first, each emptied and relaxed. Two of the film's atoms count as bonded up to 0.33 Å over their covalent radii's sum, unless both are Si, Ge, B or P and they share two or more N, O or C neighbours. A bond is listed as broken or made only if their distance also changes by over 0.5 Å, and a metal's contacts with metals, Si or Ge aren't listed.", "this_charge's_mean_energy_over_the_stablest_at_mid-gap_eV": {"r²SCAN": 0.0, "HSE06": 0.07}, "mean_barrier_eV": {"r²SCAN": 2.39, "r²SCAN+rVV10": 2.36, "PBEsol": 2.17, "HSE06": 2.5, "DD-PBE0": 2.68}, "methods_spread_percent_of_r²SCAN's": 21, "methods_agree_on_the_cells'_order": false, "rates": {"about": "log₁₀ of the rate a second of such a move, from each method's mean barrier, with an assumed prefactor of 10¹³ a second, no field, and the film and the charge unchanged. An error of 0.2 eV is 1.5 powers of ten at 400 °C.", "100 °C": {"r²SCAN": -19.3, "r²SCAN+rVV10": -18.9, "PBEsol": -16.3, "HSE06": -20.8, "DD-PBE0": -23.2, "r²SCAN's_slowest_and_fastest_cells": [-20.7, -17.8]}, "400 °C": {"r²SCAN": -4.9, "r²SCAN+rVV10": -4.7, "PBEsol": -3.2, "HSE06": -5.7, "DD-PBE0": -7.1, "r²SCAN's_slowest_and_fastest_cells": [-5.7, -4.1]}}, "by_cell": {"cell 1": {"search": "11 paths that a learned potential proposed, 493 pulls (34 of them drawing together atoms of the film that had lost a bond) and 25 bands met 323 sites and 48 converged saddles, in 20,682 force calls, of which the last 4,006 gained little or nothing.", "barrier_eV": {"r²SCAN": 2.5, "r²SCAN+rVV10": 2.47, "PBEsol": 2.13, "HSE06": 2.73, "DD-PBE0": 3.05}, "r²SCAN": {"lowest_site": {"film's_bonds_changed": {"broken": {"Si–O": 1}}, "neighbours_Å": "O 1.90, O 2.07, O 2.12, O 2.40, O 2.40", "cell's_moment_μB": 3.0, "guest's_Hirshfeld_moment_μB": 2.7, "highest_filled_level": {"over_the_film's_valence_edge_eV": 2.16, "share_on_the_guest": 0.83}, "lowest_empty_level": {"over_the_film's_valence_edge_eV": 4.5, "share_on_the_guest": 0.76}, "film's_strain_energy_eV": 7.87, "atoms_within_3.6_Å_of_the_guest_xyz": "O -1.24 0.63 1.29; O 2.04 0.11 0.28; O 0.55 -1.67 1.19; O -0.04 2.35 -0.48; O 1.21 -1.73 -1.14; Si 2.13 -1.70 0.35; O -2.45 1.51 -1.11; O -2.56 -1.72 -0.72; Si -1.38 0.43 2.86; Si 3.11 1.19 -0.36; Si -1.54 2.82 -0.96; Si 0.01 -2.20 2.64; Si 0.32 -2.99 -1.68; Si 1.11 3.26 0.31; O -0.70 -0.97 3.39"}, "highest_top": {"distance_from_the_lowest_site_Å": 1.4, "film's_bonds_changed_since_then": {"made": {"Si–O": 1}}, "neighbours_Å": "O 2.18, O 2.20, O 2.23, O 2.32, O 2.69, Si 2.76", "cell's_moment_μB": 3.0, "guest's_Hirshfeld_moment_μB": 3.12, "film's_strain_energy_eV": 2.4, "atoms_within_3.6_Å_of_the_guest_xyz": "O -0.51 1.98 0.77; O 1.03 0.49 -1.88; O 0.52 -2.16 0.26; O -0.78 -0.76 2.05; Si 0.61 -1.76 1.90; O 1.79 -0.66 1.89; Si 2.55 0.52 0.92; O -2.83 0.86 0.23; Si 2.64 0.75 -1.36; Si -2.05 2.27 0.26; O 2.14 2.14 1.21; Si 0.73 2.83 1.52; Si 0.29 0.45 -3.36; Si -0.12 -3.54 -0.41"}, "hops": [{"top_eV": 2.5, "neighbours_at_the_top_Å": "O 2.18, O 2.20, O 2.23, O 2.32, O 2.69, Si 2.76", "next_site_eV": 1.5, "neighbours_there_Å": "O 2.16, O 2.20, O 2.25, O 2.26, Si 2.39, O 2.77, Si 2.82", "guest_moves_Å": 1.4, "film's_largest_move_Å": 1.4, "lesser_sites_passed": 1}, {"top_eV": 2.41, "neighbours_at_the_top_Å": "O 1.89, O 2.25, O 2.31, O 2.45, Si 2.49", "next_site_eV": 1.25, "neighbours_there_Å": "O 1.89, O 2.08, O 2.24, Si 2.61", "guest_moves_Å": 2.6, "film's_largest_move_Å": 1.3, "lesser_sites_passed": 5}, {"top_eV": 1.9, "neighbours_at_the_top_Å": "O 2.18, O 2.24, Si 2.68", "next_site_eV": 1.43, "neighbours_there_Å": "O 2.15, O 2.24, O 2.26, Si 2.28, Si 2.37", "guest_moves_Å": 2.3, "film's_largest_move_Å": 1.4, "lesser_sites_passed": 4}, {"top_eV": 2.22, "neighbours_at_the_top_Å": "O 2.17, O 2.25, O 2.29, Si 2.37", "next_site_eV": 1.71, "neighbours_there_Å": "O 2.12, O 2.18, O 2.19, O 2.20, Si 2.41", "guest_moves_Å": 2.4, "film's_largest_move_Å": 0.5, "lesser_sites_passed": 1}, {"top_eV": 2.4, "top_is": "the highest point of a pull or a band, as no saddle converged", "neighbours_at_the_top_Å": "O 2.12, O 2.18, O 2.19, O 2.47, O 2.56", "next_site_eV": 1.27, "neighbours_there_Å": "O 2.14, O 2.16, O 2.31, Si 3.15", "guest_moves_Å": 3.0, "film's_largest_move_Å": 0.4, "lesser_sites_passed": 2}, {"top_eV": 2.05, "top_is": "a site with next to no barrier beside it", "neighbours_at_the_top_Å": "O 2.10, O 2.19, O 2.22, O 2.29", "next_site_eV": 2.05, "neighbours_there_Å": "O 2.10, O 2.19, O 2.22, O 2.29", "guest_moves_Å": 3.9, "film's_largest_move_Å": 0.5, "lesser_sites_passed": 3}], "film's_bonds_changed_at_the_end": {"made": {"Si–O": 1}}, "lasting_change_in_the_film_eV": 0.0}}, "cell 2": {"search": "4 paths that a learned potential proposed, 233 pulls (20 of them drawing together atoms of the film that had lost a bond) and 14 bands met 139 sites and 21 converged saddles, in 8,818 force calls, of which the last 4,033 gained little or nothing.", "barrier_eV": {"r²SCAN": 2.28, "r²SCAN+rVV10": 2.26, "PBEsol": 2.21, "HSE06": 2.27, "DD-PBE0": 2.3}, "r²SCAN": {"lowest_site": {"film's_bonds_changed": {"broken": {"Si–O": 1}}, "neighbours_Å": "O 1.88, O 2.18, O 2.50, Si 2.52", "cell's_moment_μB": 3.0, "guest's_Hirshfeld_moment_μB": 2.78, "highest_filled_level": {"over_the_film's_valence_edge_eV": 2.05, "share_on_the_guest": 0.8}, "lowest_empty_level": {"over_the_film's_valence_edge_eV": 3.64, "share_on_the_guest": 0.85}, "film's_strain_energy_eV": 5.43, "atoms_within_3.6_Å_of_the_guest_xyz": "O -0.15 -0.19 1.86; O 0.91 -0.21 -1.97; O 0.65 -2.31 -0.70; Si -0.73 2.36 0.50; Si 1.62 -1.71 -1.87; O -2.18 1.92 1.19; Si 0.58 -0.02 3.25; Si 1.06 1.01 -3.16; O 0.30 2.34 -2.71"}, "highest_top": {"distance_from_the_lowest_site_Å": 9.5, "film's_bonds_changed_since_then": {"made": {"Si–O": 1}}, "neighbours_Å": "O 2.06, O 2.12", "cell's_moment_μB": 5.0, "guest's_Hirshfeld_moment_μB": 3.58, "lowest_empty_level": {"over_the_film's_valence_edge_eV": 3.75, "share_on_the_guest": 0.84}, "film's_strain_energy_eV": 1.46, "atoms_within_3.6_Å_of_the_guest_xyz": "O -1.97 0.56 -0.26; O 1.04 -1.78 -0.48; O 1.23 -1.54 2.06; O 1.05 2.05 -1.93; Si 2.11 -2.01 0.79; Si -2.27 1.19 -1.78; Si 0.43 -2.52 -1.87; O 0.15 -1.33 -2.90; Si -2.95 0.88 1.06; O -2.31 0.17 2.36; O -1.86 0.19 -2.92; O 3.32 -0.97 0.52; O -1.50 2.60 -1.80"}, "hops": [{"top_eV": 1.85, "neighbours_at_the_top_Å": "O 2.07, O 2.17, O 2.20", "next_site_eV": 0.11, "neighbours_there_Å": "O 1.83, O 2.14, Si 2.45", "guest_moves_Å": 3.5, "film's_largest_move_Å": 1.3, "lesser_sites_passed": 1}, {"top_eV": 0.48, "neighbours_at_the_top_Å": "O 1.82, Si 2.49", "next_site_eV": 0.24, "neighbours_there_Å": "O 1.87, O 2.35, Si 2.48, O 2.60", "guest_moves_Å": 1.8, "film's_largest_move_Å": 0.5, "lesser_sites_passed": 1}, {"top_eV": 1.17, "neighbours_at_the_top_Å": "O 2.10, O 2.13, Si 2.67", "next_site_eV": 1.06, "neighbours_there_Å": "O 2.16, O 2.17, O 2.29, Si 2.68", "guest_moves_Å": 1.8, "film's_largest_move_Å": 0.9}, {"top_eV": 2.1, "neighbours_at_the_top_Å": "O 2.10, O 2.12, O 2.29, O 2.68", "next_site_eV": 1.94, "neighbours_there_Å": "O 2.18, O 2.21, O 2.44, O 2.49", "guest_moves_Å": 3.9, "film's_largest_move_Å": 0.4, "lesser_sites_passed": 3}, {"top_eV": 2.28, "neighbours_at_the_top_Å": "O 2.06, O 2.12", "next_site_eV": 1.49, "neighbours_there_Å": "O 2.17, O 2.21, O 2.21, O 2.26", "guest_moves_Å": 2.1, "film's_largest_move_Å": 0.4}], "film's_bonds_changed_at_the_end": {"made": {"Si–O": 1}}, "lasting_change_in_the_film_eV": 0.0}}}, "doubts": ["Some of these results are doubtful; see the notes after them."], "notes_on_the_results": {"doubts": ["In the single step over the highest top in cell 1, one of the film's atoms moves 1.0 Å, and the guest only 0.2 Å. That may be what frees the guest, or a lower chain may avoid it.", "At the highest top in cell 2, in r²SCAN, r²SCAN+rVV10, PBEsol, HSE06 and DD-PBE0, an electron lies in the film, away from the guest.", "At the highest top in cell 2, the state in r²SCAN, r²SCAN+rVV10, PBEsol, HSE06 and DD-PBE0 has a moment of about 5 μB, but the structure was found with 3."]}, "run_times": ["further relaxations at one charge, in r²SCAN at the searches' cutoff, in our DFT code, 2 runs (111 atoms): 168 to 183 s each on one H100.", "a stretch of the search for hops, in r²SCAN at the searches' cutoff, in our DFT code, 5 runs (111 atoms): 1,155 to 2,874 s each on one H100.", "searches for saddles and their ends with a learned potential, and not DFT, 4 runs (111 atoms): 302 to 536 s each on one shared H100.", "saddles from proposed paths, in r²SCAN at the searches' cutoff, in our DFT code, 2 runs (111 atoms): 232 to 600 s each on one H100.", "bands that could complete a lower chain, in r²SCAN at the searches' cutoff, in our DFT code, 2 runs (111 atoms): 82 to 94 s each on one H100.", "single points in r²SCAN, with the search for lower states, in our DFT code, 6 runs (110 to 111 atoms): 256 to 965 s each on 8 vCPUs (AMD EPYC 9755).", "single points in r²SCAN, then r²SCAN+rVV10, then PBEsol, with the search for lower states, in our DFT code, 6 runs (111 atoms): 238 to 398 s each on 8 vCPUs (AMD EPYC 9755).", "single points in HSE06, then DD-PBE0, with the search for lower states, in our DFT code, 6 runs (111 atoms): 35 to 57 s each on one H100.", "relaxations of the film with the guest taken out, in r²SCAN at the searches' cutoff, in our DFT code, 2 runs (110 atoms): 248 to 300 s each on 4 vCPUs (AMD EPYC 9755)."]}